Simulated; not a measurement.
{"formula": "CdSiAsP", "space_group": "I2_12_12_1", "property": "Raman spectrum", "method": {"name": "harmonic modes at Γ, from force constants, Born charges and Raman tensors by perturbation theory in r²SCAN, with Placzek's formula for a powder's areas at 532 nm and 300 K, off resonance", "program": "The DFT code, with our own scripts for the modes, their symmetries and their areas", "known_error": "In our tests on 40 insulators, half of 110 measured Raman lines were met within 1.4%, and nine in ten within 7%; the line of largest area was the one that is measured strongest in 8 of 10 crystals (whose spectra we took from memory), and no efficiency was set against a measured one."}, "notes": ["Strongest means of largest area. Widths aren't calculated, and a narrow line may stand taller.", "Only a few kinds of bond are examined in naming a mode's motion, so it may also stretch others.", "The remaining notes are on the crystal's structure and ground state.", "The gap in r²SCAN is typically 20 to 30% too narrow, by our tests."], "caution": "Some of these results are doubtful; see the notes after them.", "structure": {"cell": {"a": 5.766, "b": 5.846, "c": 10.705}, "sites": [["Cd", "4c", 0, 0.25, 0.1173], ["Si", "4c", 0, 0.25, 0.6208], ["As", "4a", 0.2884, 0, 0.25], ["P", "4b", 0.25, 0.5485, 0]], "relaxed_in": "r²SCAN", "starting_structure": "a calculated one, made by putting other elements into a structure from the Materials Project or the Crystallography Open Database and relaxing it with the learned potential PET-OMat"}, "values": {"lines_allowed_by_symmetry": 21, "strongest_line_cm-1": 312, "strongest_line_percent_of_area": 22, "strongest_line_efficiency_1e-9_per_cm_per_sr": 530, "total_efficiency_1e-9_per_cm_per_sr": 2400, "lines": [{"frequency_cm-1": 59, "symmetry": "B2", "area_percent_of_strongest": 12, "kinetic_energy_and_motion": "Cd 72%, As 18%"}, {"frequency_cm-1": 61, "symmetry": "B3", "area_percent_of_strongest": "<1", "kinetic_energy_and_motion": "Cd 77%"}, {"frequency_cm-1": 82, "symmetry": "A", "area_percent_of_strongest": 92, "kinetic_energy_and_motion": "Cd 87%"}, {"frequency_cm-1": 94, "symmetry": "B1", "area_percent_of_strongest": 74, "kinetic_energy_and_motion": "Cd 41%, As 29%, Si 22%"}, {"frequency_cm-1": 121, "symmetry": "B2", "area_percent_of_strongest": 41, "kinetic_energy_and_motion": "As 51%, Cd 33%, Si 16%"}, {"frequency_cm-1": 144, "symmetry": "B3", "area_percent_of_strongest": 21, "kinetic_energy_and_motion": "Cd 47%, Si 23%, P 22%"}, {"frequency_cm-1": 200, "symmetry": "B1", "area_percent_of_strongest": 4, "kinetic_energy_and_motion": "As 88%"}, {"frequency_cm-1": 200, "symmetry": "B2", "area_percent_of_strongest": 4, "kinetic_energy_and_motion": "As 69%, Cd 31%"}, {"frequency_cm-1": 201, "symmetry": "B3", "area_percent_of_strongest": 8, "kinetic_energy_and_motion": "As 36%, Si 26%, P 20%"}, {"frequency_cm-1": 208, "symmetry": "A", "area_percent_of_strongest": 16, "kinetic_energy_and_motion": "As 88%"}, {"frequency_cm-1": 227, "symmetry": "B2", "area_percent_of_strongest": 4, "kinetic_energy_and_motion": "P 45%, Si 28%, Cd 18%"}, {"frequency_cm-1": 266, "symmetry": "B3", "area_percent_of_strongest": 8, "kinetic_energy_and_motion": "P 86%"}, {"frequency_cm-1": 274, "symmetry": "B1", "area_percent_of_strongest": "<1", "kinetic_energy_and_motion": "P 68%, As 28%"}, {"frequency_cm-1": 293, "symmetry": "B1", "area_percent_of_strongest": 15, "kinetic_energy_and_motion": "P 58%, As 21%, Si 19%"}, {"frequency_cm-1": 312, "symmetry": "A", "area_percent_of_strongest": 100, "kinetic_energy_and_motion": "P 75%, Si 21%"}, {"frequency_cm-1": 387, "symmetry": "B2", "area_percent_of_strongest": "<1", "kinetic_energy_and_motion": "Si 77%, As 23%; stretches Si–As"}, {"frequency_cm-1": 388, "symmetry": "B3", "area_percent_of_strongest": "<1", "kinetic_energy_and_motion": "Si 86%; stretches Si–As"}, {"frequency_cm-1": 411, "symmetry": "A", "area_percent_of_strongest": 47, "kinetic_energy_and_motion": "Si 75%, P 22%; stretches Si–P and Si–As"}, {"frequency_cm-1": 438, "symmetry": "B1", "area_percent_of_strongest": "<1", "kinetic_energy_and_motion": "P 53%, Si 44%; stretches Si–P"}, {"frequency_cm-1": 439, "symmetry": "B2", "area_percent_of_strongest": 2, "kinetic_energy_and_motion": "Si 65%, P 34%; stretches Si–P"}, {"frequency_cm-1": 461, "symmetry": "B3", "area_percent_of_strongest": 5, "kinetic_energy_and_motion": "Si 51%, P 49%; stretches Si–P"}], "optical_modes_by_where_symmetry_allows_them": {"Raman": "4A", "Raman and infrared": "5B1 + 6B2 + 6B3"}, "mean_electronic_permittivity": 10.42}, "ground_state": {"method": "r²SCAN", "program": "dft", "energy_above_hull_meV_per_atom": 6, "magnetic_order": "none"}, "notes_on_the_results": {"notes": ["The line at 82 cm⁻¹ is 92% as strong as the strongest, so a small error could make them change places.", "In the vibration at 312 cm⁻¹, with the largest move of an atom taken as 0.1 Å, the first-order changes of length include +0.02 Å for Si–P (2.27 Å long), +0.03 Å for Si–As (2.35 Å long) and −0.07 Å for Cd–P (2.59 Å long).", "With a least direct gap of only 1.49 eV in r²SCAN, the Raman strengths are rough, and in our test a gap of 1.2 eV gave ZnO the wrong strongest line. They grow fast as a gap narrows, so any error in the gap shows in them, and a laser of 2.33 eV that is near the real gap, or above it, gives other strengths, by resonance.", "Polar modes are given at their transverse frequencies, with only the Raman area that is scattered within about 15 cm⁻¹ of those. Their longitudinal and oblique waves scatter at other frequencies, up to 479 cm⁻¹, and are left out of the lines, the total and the shares.", "A separate calculation of its harmonic spectrum, by frozen waves, found no imaginary mode at its own wavevectors."]}, "run_times": {"this_property": ["r²SCAN DFPT Γ-point phonons, permittivity and Born charges with their ground state (8 atoms, 128 k-points, further k-points of its own for the field's response): 43 s on 16 vCPUs (AMD EPYC).", "r²SCAN DFPT Raman tensors and χ⁽²⁾ with their ground state (8 atoms, 4×4×4 k-mesh, 7×7×7 k-mesh for the density and further k-points of its own for the field's response): 10 min on 16 vCPUs (Intel Xeon).", "Together these used 2.9 vCPU-hours."]}}